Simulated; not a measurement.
{"formula": "Na4AgPd3O8", "space_group": "C2/m", "property": "magnetic ordering temperature, exchange couplings and magnons", "method": {"name": "r²SCAN fit to collinear orders' energies, with a classical Monte Carlo", "program": "The DFT code and UppASD 6.0.2", "known_error": "Our tests had too few crystals with such spins to give its error."}, "notes": ["These values belong to the calculated collinear order, which may well not be the real one, and another order would have others.", "The couplings are from the energies of collinear orders, with the relaxed crystal held. 10 runs were made, in cells of up to 32 atoms. The k-meshes have 60 to 64 points.", "The model leaves out anisotropy, which can hold a collinear order against a small gain.", "The Curie–Weiss temperature is much rougher than an ordering temperature, and can have the wrong sign where couplings compete.", "A coupling's neighbours are the number of such pairs that an atom of its first site has, on average.", "With the same couplings, quantum spins S would have mean-field and Curie–Weiss temperatures (S + 1)/S times as large as these classical ones.", "The remaining notes are on the crystal's structure and ground state.", "r²SCAN can choose the wrong magnetic order, or give one to a crystal that really has none."], "caution": "Some of these results are doubtful; see the notes after them.", "structure": {"cell": {"a": 11.608, "b": 6.087, "c": 6.059, "beta": 116.93}, "sites": [["Na", "2a", 0, 0, 0], ["Na", "2b", 0, 0.5, 0], ["Na", "4f", 0.25, 0.25, 0.5], ["Ag", "2c", 0, 0, 0.5], ["Pd", "2d", 0, 0.5, 0.5], ["Pd", "4e", 0.25, 0.25, 0], ["O", "4i", 0.2162, 0, 0.1839], ["O", "4i", 0.272, 0, 0.8017], ["O", "8j", 0.0576, 0.263, 0.7634]], "relaxed_in": "r²SCAN", "starting_structure": "a calculated one from the Alexandria database"}, "values": {"neel_temperature_K": null, "mean_field_temperature_K": 100, "curie_weiss_temperature_K": -85, "model_keeps_the_order": false, "magnon_bandwidth_meV": null, "mean_spins_with_what_they_induce_μB": {"Ag": 1.0}, "chief_couplings": [{"pair": "Ag–Ag", "distance_Å": 6.06, "neighbours": 2, "spins": "opposed", "J_meV": -0.32}, {"pair": "Ag–Ag", "distance_Å": 6.09, "neighbours": 2, "spins": "opposed", "J_meV": -12.6}, {"pair": "Ag–Ag", "distance_Å": 6.55, "neighbours": 4, "spins": "half opposed", "J_meV": -0.01}, {"pair": "Ag–Ag", "distance_Å": 6.91, "neighbours": 4, "spins": "half opposed", "J_meV": 1.0}, {"pair": "Ag–Ag", "distance_Å": 8.59, "neighbours": 4, "spins": "parallel", "J_meV": -0.01}]}, "ground_state": {"method": "r²SCAN", "program": "dft", "energy_above_hull_meV_per_atom": 39, "magnetic_order": "antiferromagnetic"}, "notes_on_the_results": {"notes": ["They are fitted to E = −Σ J e·e over pairs of unit vectors, so a positive J favours parallel spins. There are 5 couplings, out to 8.6 Å, which take in those of longer bonds. They have as many terms as there are energies, so nothing tests the fit. Divalent silver is like divalent copper, for which KCuF₃ came out over four times too warm, and it has hardly been tested here.", "All of one atom's couplings add up to: Ag +25.9 meV. In such a sum each counts as positive where it favours this order. In the model, parallel spins lie 24 meV per spin above this order, with the structure held.", "Cooling periodic samples in UppASD finds nothing that counts as another order, but minimising the model's energy in our own scripts finds a coplanar state, such as a spiral, 0.04 meV per spin below this order. That gain is 0.3% of that state's energy. In that state the Ag–Ag pairs at 6.91 Å that are opposed in this order have a mean cosine of +0.04, and the Ag–Ag pairs at 6.91 Å that are parallel in this order have a mean cosine of +0.04.", "In a classical Monte Carlo (UppASD) a sample that wasn't shaped for the lower state orders at 16 K, against 100 K in mean field. Since that state isn't the collinear order that was calculated, only the mean-field figure, which is nearly the same for both, is given as a value. In one direction the order has next to no stiffness, so the Monte Carlo's figure depends much on the shape of the sample that was simulated, and isn't given as a value.", "The remaining notes are on the crystal's structure and ground state.", "Without a U, the gap in r²SCAN of a compound with moments on an open d shell can be several times too narrow."]}, "run_times": {"this_property": ["r²SCAN single point, 10 runs (32 atoms, spin-polarised): from 14 s to 59 s (both of those: 60 k-points) on 16 vCPUs, summing to 5.6 min.", "UppASD, classical Heisenberg Monte Carlo temperature scan with the model's ground state (2 spins and 16 couplings per cell, supercells of some thousands of spins): 46 s on 16 vCPUs (AMD EPYC).", "Together these used 1.7 vCPU-hours."]}}